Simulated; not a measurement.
{"formula": "FeTiO3", "space_group": "R-3", "property": "the elastic constants, and the bulk, shear and Young's moduli", "method": {"name": "small strains, starting from the crystal as relaxed in optB88-vdW", "program": "VASP 6.6.1", "run_in": "optB88-vdW", "as_run": ["VASP strained the relaxed crystal, in optB88-vdW."], "in_general": "The cell is strained slightly along each independent direction, its atoms are relaxed, and the elastic constants are read from the stresses, in the ground state's own method and magnetic order. The moduli are Hill's means for a dense polycrystal at 0 K. They say how a perfect crystal gives at first, and nothing of when it yields or breaks. Our DFT code, VASP or ABINIT gives the forces and stresses, and our own scripts fit the constants to them. Outside our DFT code they also relax the atoms, and they correct VASP's stress for its cutoff.", "caveats": ["The ground state's runs didn't search the filling of the open d or f shell, so a state of lower energy, perhaps with a gap, may have been missed."]}, "notes": ["VASP strained the relaxed crystal, in optB88-vdW."], "structure": {"cell": {"a": 5.069, "c": 13.999}, "sites": [["Fe", "6c", 0, 0, 0.1481], ["Ti", "6c", 0, 0, 0.3522], ["O", "18f", 0.0162, 0.3644, 0.9202]], "relaxed_in": "optB88-vdW", "starting_structure": "a measured one from the Crystallography Open Database"}, "values": {"bulk_modulus_in_GPa": null, "shear_modulus_in_GPa": null, "Young's_modulus_in_GPa": null}, "notes_on_the_results": {"notes": ["Stiffness: no result. A strained cell's calculation didn't finish."]}, "run_times": {"this_calculation": ["The learned potential PET-OMat, finite-difference Hessian to precondition DFT's relaxation, 3 runs (10 atoms): 8 to 10 s each on 4 vCPUs (AMD EPYC), summing to 27 s.", "VASP, optB88-vdW relaxation in a fixed cell for the elastic constants, 2 runs (10 atoms, 12×12×12 k-mesh, spin-polarised, 6 steps): 5.1 to 5.5 h each on 16 vCPUs (Intel Xeon).", "VASP, optB88-vdW relaxation in a fixed cell for the elastic constants, unfinished (10 atoms, 12×12×12 k-mesh, spin-polarised): 6.0 h on 16 vCPUs (AMD EPYC).", "Together these used 266 vCPU-hours."]}}